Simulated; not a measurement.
{"formula": "SiB6", "space_group": "Pm-3m", "property": "relaxed structure and ground state", "method": {"name": "r²SCANh", "program": "dft", "in_general": "The crystal is relaxed with density functional theory in a plane-wave PAW code, using r²SCANh, a hybrid of r²SCAN with a tenth of exact exchange, with spin. DFT starts from a learned potential's guess (PET-MAD or PET-OMat) where that lies near the starting structure, and from the starting structure too where the guess goes far. A few collinear magnetic orders are tried wherever a moment survives, and the relaxation keeps the starting symmetry unless such an order lowers it. All this is at 0 K, for perfectly ordered crystals, without zero-point energy, spin–orbit coupling, a Hubbard U or long-range dispersion forces. Here r²SCAN relaxes each crystal first and searches its magnetic orders. r²SCANh then relaxes it again on a coarser k-mesh, and its energy is corrected to the usual mesh by the change that r²SCAN shows between the two. That leaves an error of about 2 meV per atom in an insulator, and up to 20 in a metal. Where both functionals give a crystal no moments and a gap of over 0.15 eV, and r²SCAN shows that the coarser mesh displaces its structure, that is corrected in the same way."}, "caution": "Some of these results are doubtful; see the notes after them.", "structure": {"cell": {"a": 4.122}, "sites": [["Si", "1a", 0, 0, 0], ["B", "6f", 0.2006, 0.5, 0.5]], "relaxed_in": "r²SCANh", "starting_structure": "a calculated one from the Materials Project", "before_relaxation": {"space_group": "Pm-3m", "cell": {"a": 4.134}, "sites": [["Si", "1a", 0, 0, 0], ["B", "6f", 0.2, 0.5, 0.5]]}}, "values": {"volume_Å3_per_atom": 10.01, "density_g_per_cm3": 2.2, "formation_energy_eV_per_atom": 0.519, "band_gap_eV": 0.51, "least_direct_gap_eV": 1.2, "magnetic_order": "none"}, "notes_on_the_results": {"notes": ["Relaxed SiB₆: space group Pm-3m, 7 atoms in the primitive cell, 10.01 Å³ per atom, 2.20 g/cm³", "Neighbours: Si has 24 B at 3.03 Å. B has 5 B (1 at 1.65 and 4 at 1.75 Å).", "Formation energy: 0.519 eV per atom, from Si (space group Fd-3m) and α-rhombohedral B (space group R-3m).", "Magnetism: no moments.", "r²SCAN had relaxed the crystal to 10.06 Å³ per atom.", "Band gap (r²SCANh): 0.51 eV, indirect, from X to M. The least direct gap is 1.20 eV, at X. On this structure r²SCAN's gap is 0.12 eV, and its least direct gap is 0.82 eV."], "on_the_method": {"caveats": ["This cubic structure comes from an early report, and calculations find it mechanically unstable. Real SiB₆ is a far larger, disordered orthorhombic crystal."]}}, "run_times": {"this_calculation": ["The learned potential PET-MAD, first guess at the structure, which DFT may not use (7 atoms): 17 s on 4 vCPUs (AMD EPYC).", "r²SCAN single point, 5 runs (7 atoms): from 4 s (256 k-points, light settings) to 5 s (9×9×9 k-mesh) on 4 vCPUs (Intel Xeon), summing to 23 s.", "r²SCAN relaxation, 2 runs (7 atoms): 4 s (9×9×9 k-mesh, 2 steps) and 5 s (256 k-points, 6 steps) on 4 vCPUs (Intel Xeon).", "r²SCANh relaxation (7 atoms, 108 k-points, 5 steps): 10 s on 16 vCPUs (Intel Xeon).", "r²SCAN single point with band energies, 3 runs (7 atoms, 500 k-points): from 5 s (bands at 22 k-points) to 6 s (bands at 80 k-points) on 4 vCPUs (Intel Xeon), summing to 16 s.", "r²SCANh single point (7 atoms, 256 k-points): 6 s on 16 vCPUs (Intel Xeon).", "Together these used 8.6 vCPU-minutes."]}}